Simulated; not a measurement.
{"formula": "Ca8Ag2Bi", "space_group": "C2/m", "property": "pair of antisites", "of": {"defect": "two of Ag, Bi and Ca on each other's sites", "charge": 0}, "method": {"name": "r²SCAN supercell, relaxed in a fixed cell", "program": "dft", "known_error": "It wasn't checked against measurement; in our tests larger cells changed it by up to 0.52 eV, and may change it by more where the two atoms aren't neighbours or leave their sites."}, "notes": ["The values leave out spin–orbit coupling."], "caution": "Some of these results are doubtful; see the notes after them.", "values": {"energy_to_exchange_two_nearby_atoms_eV": null}, "structure": {"cell": {"a": 9.449, "b": 14.168, "c": 5.746, "beta": 104.97}, "sites": [["Ca", "4g", 0, 0.2375, 0], ["Ca", "4i", 0.3803, 0, 0.1941], ["Ca", "8j", 0.2013, 0.1307, 0.5913], ["Ag", "4h", 0, 0.3135, 0.5], ["Bi", "2a", 0, 0, 0]], "relaxed_in": "r²SCAN", "starting_structure": "a calculated one from the Alexandria database"}, "ground_state": {"method": "r²SCAN", "program": "dft", "energy_above_hull_meV_per_atom": 105, "magnetic_order": "none"}, "notes_on_the_results": {"notes": ["Those differ slightly, which adds to the error of any difference between the runs, and can by itself fail a check.", "Its energy isn't settled. Of the 34 atoms over 5.1 Å away, it moves 10 by more than the 0.5 Å that is allowed. The largest such move is Ca's 1.06 Å, so the supercell may be too small for it, or the crystal unstable. The crystal itself has a lower form, into which the defect lets it relax. With both atoms back on their own sites, the supercell of 55 atoms relaxes to 14 meV per atom under the crystal, or 0.76 eV in all. There Ca has moved furthest, by 1.03 Å, and to within 0.1 Å the space group is P-1. In a supercell of 55 atoms that repeats every 12.3 Å, the calculation gave 0.00 eV for the exchange of Ag–Bi (5.53 Å). The swap is set against the supercell relaxed without it, which lies 0.76 eV under the undistorted crystal. The cell's net moment changed by 2.73 μB. A lone swap's energy in this crystal may be very different, so nothing here counts as a value. A learned potential (PET-OMat) finds the crystal itself ready to distort, as DFT does, so DFT started from the undistorted crystal. Other minima weren't looked for, and one may be lower."]}, "run_times": {"this_property": ["The learned potential PET-OMat, relaxations of a supercell with an antisite pair (55 atoms, 10 defect positions): 66 s on 16 vCPUs (AMD EPYC).", "r²SCAN relaxation in a fixed cell, 22 runs (55 atoms, 8 k-points): from 83 s (7 steps) to 26 min (spin-polarised, 5 steps) on 16 vCPUs, summing to 2.9 h.", "r²SCAN single point, 33 runs: from 67 s (11 atoms, 400 k-points) to 60 min (55 atoms, 80 k-points, spin-polarised) on 16 vCPUs, summing to 6.0 h.", "r²SCAN single point (11 atoms, 40 k-points): 13 s on 4 vCPUs (Intel Xeon).", "r²SCAN single point, with its SCF unconverged, 4 runs (55 atoms, 8 k-points, spin-polarised): 12 to 36 min each on 16 vCPUs, summing to 96 min.", "r²SCAN single point, 4 runs (55 atoms, 8 k-points, spin-polarised): 1.7 to 2.1 h each on 32 vCPUs (Intel Xeon), summing to 7.6 h.", "r²SCAN single point, 2 runs (55 atoms, 8 k-points, spin-polarised): 27 to 42 min each on 16 vCPUs (Intel Xeon).", "Together these used 429 vCPU-hours.", "Its runs, timed or not, include those on the perfect crystal."]}}